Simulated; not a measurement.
{"subject": "Diffusion of Zn in place of Ti, with one Ti vacancy, along the (011) twin boundary of TiSi2 (C54)", "series": ["Vacancies, alone or with a guest, diffusing along the (011) twin boundary of TiSi2 (C54), in which the moving element changes", "Diffusion of Zn in place of Ti, with one Ti vacancy, along grain boundaries of TiSi2 (C54), in which the boundary changes"], "method": "Plane-wave PAW r²SCAN in our DFT code, at a cutoff of 360 eV, with no spin–orbit coupling, zero-point energy, tunnelling or entropy. The periodic cell has 192 sites and one defect, 11.2 Å from its images. Its size is fixed, as are the atoms at its second boundary, 12.0 Å away. The perfect crystal's cell has 96 sites, and meshes that are about as dense. The perfect crystal's lowest form was also relaxed in r²SCAN in a cell of 384 sites. That changes its lowest energy by -0.11 eV in r²SCAN, and the segregation energies count from there. PBEsol and RPBE take r²SCAN's change. The perfect crystal's barriers are still the smaller cell's. A learned potential proposed the defect's forms and the hops between them, some of several atoms at once, within about 4.5 Å of the boundary. An optimiser of ours then relaxed on r²SCAN's forces the forms that might be lowest, and the forms and saddles of the lowest routes, aiming at 0.03 eV/Å, on 4 k-points and with a Gaussian smearing of 0.25 eV. Those runs had no spin. For some lesser hop it found only a path that stays under the route's top, and no saddle. Hops in which atoms pass from site to site in a ring round the cell, or that take an antisite about half its width from the rest of the defect, were left out. Each relaxed hop was traced from end to end, in steps that move no atom by more than about 1 Å, so a short one may have no points but its ends and its top. No frequencies were calculated. Each energy is a single point on 22 k-points, with a search for lower electronic states, extrapolated from a smearing of 0.15 eV. There the program solves a few k-points and interpolates to the rest, and the search's trials take a coarser mesh. The other methods are such single points on r²SCAN's deciding structures, on 22 k-points, scaled to their own volume of TiSi2: PBEsol (330 eV, lengths × 0.996) and RPBE (330 eV, lengths × 1.0114). Lengths, charges and moments are r²SCAN's. A route is a chain of hops that carries Zn on without end, at least partly along the named direction, and its migration barrier is its highest point over that defect's lowest form. A guest and its vacancy or extra atom travel together, within about half the cell's width, so routes on which they part are left out. Of the host's atoms only Ti was sent from site to site, so forms and routes with antisites weren't sought, though any that turned up count. They could raise or lower the barrier. Each migration barrier counts from the lowest state in its own cell, so where the boundary binds the mover it can have a higher one than the crystal and still carry more.", "known_errors": "In random cases without a gap, a second search, twice as hard and on another potential, changed the easiest direction's value by 0.03 eV on average (2% of the mean value), and by over 0.1 eV in 4 of 32, and the other direction's by 0.02 eV on average (1% of the mean value), and by over 0.1 eV in 3 of 32. In tests, mostly of metals' grain boundaries, a new search in a cell of about twice the area changed the easiest direction's value by 0.15 eV on average (8% of the mean value), and by over 0.1 eV in 7 of 12, and the other direction's by 0.13 eV on average (6% of the mean value), and by over 0.1 eV in 3 of 11. One ordered boundary or interface at 0 K isn't a real one, which is more disordered and has many routes. ", "lab_check": "Too few measurements could be compared to pass or fail our migration barriers in conducting compounds. The mean error of r²SCAN was 1.56 eV for 3 loosely measured activation energies of guests in films of TiN (205% of their size, with all of ours too high). Such measurements disagree widely, and a film may have open gaps between its grains.", "clean_boundary": {"method": "r²SCAN", "crystal": "C54", "disorientation_deg": 88.03, "energy_J_m2": 0.273, "excess_volume_A": 0.12, "work_of_separation_J_m2": 3.71, "roomiest_hole_radius_A": 2.19, "roomiest_hole_radius_in_the_bulk_A": 1.74, "repeat_in_coincidence_cells": 1, "found_by": "A search of 1,394 trials on interatomic potentials, ranked by the learned PET-MAD, varied the grains' slide, the boundary's number of atoms and its repeat, at the crystal's composition. r²SCAN relaxed the lowest candidates, and this is the lowest of those that ended soundly, or the simplest that ties with it."}, "in_the_perfect_crystal": [{"defect": "Zn in place of Ti, with one Ti vacancy", "searched": {"PET-MAD": {"starts": 30, "forms": 15, "paths": 126}, "r²SCAN": {"forms": 9, "paths": 4, "further_tops_looked_at": 2}}, "forms": [{"form": "A", "Zn": {"neighbours_A": {"Si": [2.58, 2.6, 2.62, 2.63, 2.82, 2.85, 2.87, 2.88, 2.89, 2.92], "Ti": [3.14, 3.16, 3.2]}, "next_atom_beyond_those_A": 4.13, "Voronoi_volume_A3": 15.5, "from_the_nearest_Ti_site_A": 0.06, "Bader_charge_e": 0.25}, "emptiest_Ti_site_before_it_was_emptied": {"neighbours_A": {"Si": [2.55, 2.55, 2.55, 2.55, 2.74, 2.74, 2.74, 2.74, 2.78, 2.78], "Ti": [3.19, 3.19, 3.19, 3.19]}, "next_atom_beyond_those_A": 4.18, "Voronoi_volume_A3": 14.0}, "nearest_atom_to_that_site_now_A": 2.41, "Zn_to_that_A": 3.24, "over_the_lowest_form_eV": {"r²SCAN": 0.0}}, {"form": "B", "Zn": {"neighbours_A": {"Si": [2.57, 2.58, 2.6, 2.63, 2.83, 2.85, 2.88, 2.9, 2.92, 2.99], "Ti": [3.18, 3.18, 3.18, 3.24]}, "next_atom_beyond_those_A": 4.16, "Voronoi_volume_A3": 15.4, "from_the_nearest_Ti_site_A": 0.02, "Bader_charge_e": 0.27}, "emptiest_Ti_site_before_it_was_emptied": {"neighbours_A": {"Si": [2.55, 2.55, 2.55, 2.55, 2.74, 2.74, 2.74, 2.74, 2.78, 2.78], "Ti": [3.19, 3.19, 3.19, 3.19]}, "next_atom_beyond_those_A": 4.18, "Voronoi_volume_A3": 14.0}, "nearest_atom_to_that_site_now_A": 2.28, "Zn_to_that_A": 4.63, "over_the_lowest_form_eV": {"r²SCAN": 0.08}}, {"form": "C", "Zn": {"neighbours_A": {"Si": [2.58, 2.65, 2.66, 2.73, 2.78, 2.82, 2.83, 2.87, 2.96, 2.98], "Ti": [3.12, 3.13, 3.19, 3.31]}, "next_atom_beyond_those_A": 4.06, "Voronoi_volume_A3": 15.6, "from_the_nearest_Ti_site_A": 0.12, "Bader_charge_e": 0.26}, "emptiest_Ti_site_before_it_was_emptied": {"neighbours_A": {"Si": [2.55, 2.55, 2.55, 2.55, 2.74, 2.74, 2.74, 2.74, 2.78, 2.78], "Ti": [3.19, 3.19, 3.19, 3.19]}, "next_atom_beyond_those_A": 4.18, "Voronoi_volume_A3": 14.0}, "nearest_atom_to_that_site_now_A": 2.2, "Zn_to_that_A": 4.78, "over_the_lowest_form_eV": {"r²SCAN": 0.14}}, {"form": "D", "Zn": {"neighbours_A": {"Si": [2.24, 2.28, 2.46, 2.47], "Ti": [2.72, 2.73]}, "next_atom_beyond_those_A": 3.06, "Voronoi_volume_A3": 16.3, "from_the_nearest_Ti_site_A": 2.16}, "emptiest_Ti_site_before_it_was_emptied": {"neighbours_A": {"Si": [2.55, 2.55, 2.55, 2.55, 2.74, 2.74, 2.74, 2.74, 2.78, 2.78], "Ti": [3.19, 3.19, 3.19, 3.19]}, "next_atom_beyond_those_A": 4.18, "Voronoi_volume_A3": 14.0}, "nearest_atom_to_that_site_now_A": 2.42, "Zn_to_that_A": 3.02, "host_atoms_well_off_their_sites": 1, "over_the_lowest_form_eV": {"r²SCAN": 2.51}}], "main_hops": [{"hop": 1, "between_forms": ["D", "C"], "atoms_that_move_A": [["Zn", 2.92], ["Si", 1.57]], "Zn_at_the_top": {"neighbours_A": {"Si": [2.29, 2.41, 2.62, 2.67, 2.82], "Ti": [2.49]}, "next_atom_beyond_those_A": 2.96, "Voronoi_volume_A3": 17.0, "Bader_charge_e": 0.04}, "top_over_its_two_ends_eV": {"r²SCAN": [0.08, 2.45]}, "top_over_the_lowest_form_eV": {"r²SCAN": 2.59}}, {"hop": 2, "between_forms": ["B", "C"], "atoms_that_move_A": [["Ti", 3.27]], "Ti_at_the_top": {"neighbours_A": {"Si": [2.41, 2.45, 2.46, 2.49]}, "next_atom_beyond_those_A": 2.89, "Voronoi_volume_A3": 17.9, "Bader_charge_e": 1.23}, "top_over_its_two_ends_eV": {"r²SCAN": [3.76, 3.7]}, "top_over_the_lowest_form_eV": {"r²SCAN": 3.84}}], "lowest_route_in_any_direction": {"hops_in_a_repeat": 10, "repeat_A": 4.88, "highest_hop": 2, "migration_barrier_eV": {"r²SCAN": 3.84, "PBEsol": 3.86, "RPBE": 3.57}}}], "at_the_boundary": [{"defect": "Zn in place of Ti, with one Ti vacancy", "searched": {"PET-MAD": {"starts": 59, "forms": 74, "paths": 359}, "r²SCAN": {"forms": 21, "paths": 22, "further_tops_looked_at": 16}}, "forms": [{"form": "A", "Zn": {"height_A": 0.01, "neighbours_A": {"Si": [2.63, 2.64, 2.7, 2.71, 2.87, 2.88, 2.88, 2.89, 2.89, 2.9], "Ti": [2.91, 3.24, 3.25]}, "next_atom_beyond_those_A": 3.84, "Voronoi_volume_A3": 16.5, "from_the_nearest_Ti_site_A": 0.45, "Bader_charge_e": 0.29}, "emptiest_Ti_site_before_it_was_emptied": {"height_A": 0.0, "neighbours_A": {"Si": [2.58, 2.58, 2.59, 2.59, 2.75, 2.75, 2.79, 2.79, 2.84, 2.84], "Ti": [3.22, 3.22, 3.24, 3.24]}, "next_atom_beyond_those_A": 4.2, "Voronoi_volume_A3": 15.1}, "nearest_atom_to_that_site_now_A": 2.51, "Zn_to_that_A": 3.66, "over_the_lowest_form_eV": {"r²SCAN": 0.0}}, {"form": "B", "Zn": {"height_A": 0.0, "neighbours_A": {"Si": [2.61, 2.61, 2.74, 2.74, 2.87, 2.87, 2.88, 2.88, 2.97, 2.97], "Ti": [2.91, 3.21, 3.21]}, "next_atom_beyond_those_A": 3.75, "Voronoi_volume_A3": 16.5, "from_the_nearest_Ti_site_A": 0.49, "Bader_charge_e": 0.29}, "emptiest_Ti_site_before_it_was_emptied": {"height_A": 0.0, "neighbours_A": {"Si": [2.58, 2.58, 2.59, 2.59, 2.75, 2.75, 2.79, 2.79, 2.84, 2.84], "Ti": [3.22, 3.22, 3.24, 3.24]}, "next_atom_beyond_those_A": 4.2, "Voronoi_volume_A3": 15.1}, "nearest_atom_to_that_site_now_A": 2.41, "Zn_to_that_A": 4.16, "over_the_lowest_form_eV": {"r²SCAN": 0.3}}, {"form": "C", "Zn": {"height_A": 0.0, "neighbours_A": {"Si": [2.63, 2.63, 2.8, 2.8, 2.82, 2.83, 2.9, 2.9, 2.9, 2.9], "Ti": [2.98, 3.22, 3.22]}, "next_atom_beyond_those_A": 3.63, "Voronoi_volume_A3": 16.6, "from_the_nearest_Ti_site_A": 0.39, "Bader_charge_e": 0.3}, "emptiest_Ti_site_before_it_was_emptied": {"height_A": 0.0, "neighbours_A": {"Si": [2.58, 2.58, 2.59, 2.59, 2.75, 2.75, 2.79, 2.79, 2.84, 2.84], "Ti": [3.22, 3.22, 3.24, 3.24]}, "next_atom_beyond_those_A": 4.2, "Voronoi_volume_A3": 15.1}, "nearest_atom_to_that_site_now_A": 2.49, "Zn_to_that_A": 4.74, "over_the_lowest_form_eV": {"r²SCAN": 0.37}}, {"form": "D", "Zn": {"height_A": 0.0, "neighbours_A": {"Si": [2.62, 2.62, 2.73, 2.73, 2.83, 2.83, 2.91, 2.91, 2.91, 2.91], "Ti": [2.88, 3.26, 3.27]}, "next_atom_beyond_those_A": 3.7, "Voronoi_volume_A3": 16.3, "from_the_nearest_Ti_site_A": 0.47, "Bader_charge_e": 0.29}, "emptiest_Ti_site_before_it_was_emptied": {"height_A": 0.0, "neighbours_A": {"Si": [2.58, 2.58, 2.59, 2.59, 2.75, 2.75, 2.79, 2.79, 2.84, 2.84], "Ti": [3.22, 3.22, 3.24, 3.24]}, "next_atom_beyond_those_A": 4.2, "Voronoi_volume_A3": 15.1}, "nearest_atom_to_that_site_now_A": 2.49, "Zn_to_that_A": 4.85, "over_the_lowest_form_eV": {"r²SCAN": 0.39}}, {"form": "E", "Zn": {"height_A": 0.02, "neighbours_A": {"Si": [2.6, 2.62, 2.69, 2.73, 2.82, 2.84, 2.87, 2.9, 2.91, 3.07], "Ti": [2.89, 3.23, 3.27]}, "next_atom_beyond_those_A": 3.69, "Voronoi_volume_A3": 16.3, "from_the_nearest_Ti_site_A": 0.46, "Bader_charge_e": 0.29}, "emptiest_Ti_site_before_it_was_emptied": {"height_A": 3.03, "neighbours_A": {"Si": [2.48, 2.54, 2.54, 2.57, 2.66, 2.72, 2.76, 2.76, 2.77, 2.79], "Ti": [3.18, 3.2, 3.2, 3.24]}, "next_atom_beyond_those_A": 4.16, "Voronoi_volume_A3": 13.9}, "nearest_atom_to_that_site_now_A": 2.2, "Zn_to_that_A": 4.86, "over_the_lowest_form_eV": {"r²SCAN": 0.4}}, {"form": "F", "Zn": {"height_A": 0.04, "neighbours_A": {"Si": [2.64, 2.68, 2.76, 2.78, 2.82, 2.84, 2.86, 2.87, 2.87, 2.89], "Ti": [2.95, 3.2, 3.29]}, "next_atom_beyond_those_A": 3.57, "Voronoi_volume_A3": 16.5, "from_the_nearest_Ti_site_A": 0.36, "Bader_charge_e": 0.29}, "emptiest_Ti_site_before_it_was_emptied": {"height_A": 3.03, "neighbours_A": {"Si": [2.48, 2.54, 2.54, 2.57, 2.66, 2.72, 2.76, 2.76, 2.77, 2.79], "Ti": [3.18, 3.2, 3.2, 3.24]}, "next_atom_beyond_those_A": 4.16, "Voronoi_volume_A3": 13.9}, "nearest_atom_to_that_site_now_A": 2.3, "Zn_to_that_A": 5.19, "over_the_lowest_form_eV": {"r²SCAN": 0.55}}, {"form": "G", "Zn": {"height_A": 3.27, "neighbours_A": {"Si": [2.52, 2.57, 2.61, 2.63, 2.65, 2.71, 2.84, 2.91, 2.94, 3.13], "Ti": [2.92, 3.15]}, "next_atom_beyond_those_A": 3.35, "Voronoi_volume_A3": 14.9, "from_the_nearest_Ti_site_A": 0.29, "Bader_charge_e": 0.26}, "emptiest_Ti_site_before_it_was_emptied": {"height_A": 0.0, "neighbours_A": {"Si": [2.58, 2.58, 2.59, 2.59, 2.75, 2.75, 2.79, 2.79, 2.84, 2.84], "Ti": [3.22, 3.22, 3.24, 3.24]}, "next_atom_beyond_those_A": 4.2, "Voronoi_volume_A3": 15.1}, "nearest_atom_to_that_site_now_A": 2.44, "Zn_to_that_A": 4.97, "over_the_lowest_form_eV": {"r²SCAN": 0.92}}], "main_hops": [{"hop": 1, "between_forms": ["B", "D"], "atoms_that_move_A": [["Zn", 4.39]], "Zn_at_the_top": {"height_A": 0.0, "neighbours_A": {"Si": [2.27, 2.27, 2.28, 2.28]}, "next_atom_beyond_those_A": 2.85, "Voronoi_volume_A3": 16.4, "Bader_charge_e": -0.07}, "top_over_its_two_ends_eV": {"r²SCAN": [1.98, 1.89]}, "top_over_the_lowest_form_eV": {"r²SCAN": 2.27}}, {"hop": 2, "between_forms": ["G", "E"], "atoms_that_move_A": [["Zn", 5.09]], "Zn_at_the_top": {"height_A": 1.04, "neighbours_A": {"Si": [2.28, 2.35, 2.43, 2.49], "Ti": [2.69]}, "next_atom_beyond_those_A": 2.93, "Voronoi_volume_A3": 18.1, "Bader_charge_e": 0.07}, "top_over_its_two_ends_eV": {"r²SCAN": [1.52, 2.04]}, "top_over_the_lowest_form_eV": {"r²SCAN": 2.44}}, {"hop": 3, "between_forms": ["C", "D"], "atoms_that_move_A": [["Ti", 3.27]], "Ti_at_the_top": {"height_A": 0.0, "neighbours_A": {"Si": [2.44, 2.44, 2.65, 2.65, 2.65, 2.65]}, "next_atom_beyond_those_A": 3.16, "Voronoi_volume_A3": 19.1, "Bader_charge_e": 1.25}, "top_over_its_two_ends_eV": {"r²SCAN": [2.65, 2.63]}, "top_over_the_lowest_form_eV": {"r²SCAN": 3.02}}, {"hop": 4, "between_forms": ["B", "C"], "atoms_that_move_A": [["Ti", 3.33]], "Ti_at_the_top": {"height_A": 0.0, "neighbours_A": {"Si": [2.46, 2.46, 2.62, 2.62, 2.66, 2.66]}, "next_atom_beyond_those_A": 3.08, "Voronoi_volume_A3": 18.5, "Bader_charge_e": 1.25}, "top_over_its_two_ends_eV": {"r²SCAN": [2.73, 2.66]}, "top_over_the_lowest_form_eV": {"r²SCAN": 3.03}}, {"hop": 5, "between_forms": ["F", "E"], "atoms_that_move_A": [["Ti", 3.27]], "Ti_at_the_top": {"height_A": 3.12, "neighbours_A": {"Si": [2.4, 2.4, 2.57, 2.57, 2.71, 2.75, 2.76]}, "next_atom_beyond_those_A": 3.49, "Voronoi_volume_A3": 17.2, "Bader_charge_e": 1.22}, "top_over_its_two_ends_eV": {"r²SCAN": [3.18, 3.32]}, "top_over_the_lowest_form_eV": {"r²SCAN": 3.72}}], "lowest_route_along_[100]": {"hops_in_a_repeat": 22, "repeat_A": {"[100]": 4.78, "[01-1]": 0.0}, "highest_hop": 5, "migration_barrier_eV": {"r²SCAN": 3.72, "PBEsol": 3.65, "RPBE": 3.42}}, "lowest_route_along_[01-1]": {"hops_in_a_repeat": 6, "repeat_A": {"[100]": 0.0, "[01-1]": 5.92}, "highest_hop": 4, "migration_barrier_eV": {"r²SCAN": 3.03, "PBEsol": 3.05, "RPBE": 2.83}}}], "result": {"in the perfect crystal": {"migration_barrier_eV": {"r²SCAN": 3.84, "PBEsol": 3.86, "RPBE": 3.57}}, "along [100]": {"migration_barrier_eV": {"r²SCAN": 3.72, "PBEsol": 3.65, "RPBE": 3.42}}, "along [01-1]": {"migration_barrier_eV": {"r²SCAN": 3.03, "PBEsol": 3.05, "RPBE": 2.83}}, "segregation_energy_eV_negative_if_bound": {"r²SCAN": -1.03, "PBEsol": -0.86, "RPBE": -0.91}, "easiest_top_over_the_lowest_state_in_the_perfect_crystal_eV": {"r²SCAN": 2.0, "PBEsol": 2.19, "RPBE": 1.91}, "easiest_direction_less_the_perfect_crystal_eV": {"r²SCAN": -0.81, "PBEsol": -0.81, "RPBE": -0.74}, "agreement": "The methods agree on the sign. In r²SCAN, PBEsol and RPBE the migration barrier is lower along the boundary. They span 0.07 eV, or 9% of the largest.", "with_the_segregation_energy_counted": {"about": "That difference plus the segregation energy is the change in the activation energy of the flux that this defect carries, while it's dilute and in equilibrium with the perfect crystal. A strongly bound one soon fills its sites, and then gains less. Another defect may carry more.", "easiest_direction_less_the_perfect_crystal_eV": {"r²SCAN": -1.84, "PBEsol": -1.66, "RPBE": -1.65}, "agreement": "The methods agree on the sign. In r²SCAN, PBEsol and RPBE that flux has a lower activation energy along the boundary. They span 0.19 eV, or 10% of the largest."}, "second_code": "On the same structures and the relaxations' k-points, r²SCAN gives the easiest route a migration barrier of 3.03 eV in our DFT code and 3.02 eV in VASP, 0% apart.", "log10_rates": {"about": "The common logarithm of (kT/h) exp(−E/kT), per second, with that migration barrier as E. The prefactor is assumed, and entropies and correlation are left out, so it may be off by a few powers of ten. It's for a defect that is already there.", "at_100_C": {"easiest direction": {"r²SCAN": -28.0, "PBEsol": -28.3, "RPBE": -25.3, "spread": 3.0}, "perfect crystal": {"r²SCAN": -39.0, "PBEsol": -39.2, "RPBE": -35.3, "spread": 3.9}}, "at_400_C": {"easiest direction": {"r²SCAN": -9.5, "PBEsol": -9.7, "RPBE": -8.0, "spread": 1.7}, "perfect crystal": {"r²SCAN": -15.6, "PBEsol": -15.8, "RPBE": -13.6, "spread": 2.2}}}}, "structures": {"of": "Zn in place of Ti, with one Ti vacancy, at the boundary, relaxed in r²SCAN", "cell_A": [[9.5577, 5.9227, 0.0], [-9.5577, 5.9227, 0.0], [0.0, 0.0, 23.9105]], "boundary_at_z_A": 11.96, "symbols": "Si Si Si Si Si Si Si Si Si Si Si Si Si Si Si Si Si Si Si Si Si Si Si Si Si Si Si Si Si Si Si Si Ti Ti Ti Ti Ti Ti Ti Ti Si Si Si Si Si Si Si Si Si Si Si Si Si Si Si Si Si Si Si Si Si Si Si Si Si Si Si Si Si Si Si Si Si Si Si Si Si Si Si Si Si Si Si Si Si Si Si Si Si Si Si Si Si Si Si Si Si Si Si Si Si Si Si Si Si Si Si Si Si Si Si Si Si Si Si Si Si Si Si Si Si Si Si Si Si Si Si Si Si Si Si Si Si Si Si Si Ti Ti Ti Ti Ti Ti Ti Ti Ti Ti Ti Ti Ti Ti Ti Ti Ti Ti Ti Ti Ti Ti Ti Ti Ti Ti Ti Ti Ti Ti Ti Ti Ti Ti Ti Ti Ti Ti Ti Ti Ti Ti Ti Ti Ti Ti Ti Ti Ti Ti Ti Ti Ti Ti Zn", "lowest_form_A": [[-1.78, 11.53, 1.15], [-3.0, 8.57, 1.15], [-0.6, 9.53, 1.99], [-4.18, 6.57, 1.99], [-0.6, 9.53, 21.92], [-4.18, 6.57, 21.92], [-3.0, 8.57, 22.76], [-1.78, 11.53, 22.76], [3.0, 5.61, 1.15], [1.78, 2.65, 1.15], [4.18, 3.61, 1.99], [0.6, 0.65, 1.99], [4.18, 3.61, 21.92], [0.6, 0.65, 21.92], [1.78, 2.65, 22.76], [3.0, 5.61, 22.76], [3.0, 11.53, 1.15], [1.78, 8.57, 1.15], [4.18, 9.53, 1.99], [0.6, 6.57, 1.99], [4.18, 9.53, 21.92], [0.6, 6.57, 21.92], [1.78, 8.57, 22.76], [3.0, 11.53, 22.76], [7.78, 11.53, 1.15], [6.56, 8.57, 1.15], [8.95, 9.53, 1.99], [5.38, 6.57, 1.99], [8.95, 9.53, 21.92], [5.38, 6.57, 21.92], [6.56, 8.57, 22.76], [7.78, 11.53, 22.76], [-4.14, 10.6, 0.0], [-0.64, 7.63, 0.0], [0.64, 4.67, 0.0], [4.14, 1.71, 0.0], [0.64, 10.6, 0.0], [4.14, 7.63, 0.0], [5.42, 10.6, 0.0], [8.92, 7.63, 0.0], [-4.19, 8.43, 3.98], [-0.59, 11.39, 3.97], [-1.79, 9.44, 5.02], [-2.99, 6.48, 5.02], [-1.8, 11.29, 6.93], [-2.99, 8.32, 6.94], [-4.19, 6.37, 7.98], [-0.61, 9.36, 7.96], [-4.16, 8.24, 9.98], [-0.52, 11.19, 9.94], [-1.64, 9.22, 10.8], [-3.1, 6.2, 10.77], [-3.1, 6.2, 13.14], [-1.64, 9.21, 13.12], [-4.16, 8.24, 13.93], [-0.52, 11.19, 13.97], [-0.61, 9.36, 15.95], [-4.19, 6.37, 15.93], [-2.99, 8.32, 16.98], [-1.8, 11.29, 16.98], [-2.99, 6.48, 18.89], [-1.79, 9.44, 18.89], [-0.59, 11.39, 19.94], [-4.19, 8.43, 19.93], [0.59, 2.51, 3.97], [4.19, 5.47, 3.98], [2.99, 3.52, 5.02], [1.79, 0.56, 5.01], [2.99, 5.35, 6.92], [1.79, 2.4, 6.92], [0.59, 0.46, 7.96], [4.19, 3.41, 7.98], [0.61, 2.29, 9.94], [4.18, 5.25, 9.96], [2.97, 3.24, 10.8], [1.67, 0.26, 10.8], [1.67, 0.26, 13.11], [2.97, 3.25, 13.11], [0.61, 2.29, 13.97], [4.17, 5.25, 13.95], [4.19, 3.41, 15.93], [0.59, 0.46, 15.96], [1.79, 2.4, 16.98], [2.99, 5.35, 16.98], [1.79, 0.56, 18.9], [2.99, 3.52, 18.89], [4.19, 5.46, 19.93], [0.59, 2.51, 19.94], [0.59, 8.43, 3.98], [4.19, 11.39, 3.98], [2.99, 9.44, 5.01], [1.79, 6.48, 5.02], [2.99, 11.29, 6.91], [1.78, 8.32, 6.92], [0.58, 6.38, 7.99], [4.18, 9.33, 7.98], [0.57, 8.2, 9.82], [4.15, 11.19, 9.96], [3.01, 9.21, 10.79], [1.84, 6.15, 10.8], [1.84, 6.15, 13.11], [3.01, 9.21, 13.12], [0.56, 8.2, 14.09], [4.15, 11.19, 13.95], [4.18, 9.33, 15.93], [0.58, 6.38, 15.92], [1.78, 8.32, 16.99], [2.99, 11.29, 17.0], [1.79, 6.48, 18.89], [2.99, 9.44, 18.89], [4.19, 11.39, 19.93], [0.59, 8.43, 19.93], [5.36, 8.43, 3.98], [8.96, 11.39, 3.97], [7.77, 9.44, 5.01], [6.56, 6.48, 5.02], [7.77, 11.28, 6.92], [6.56, 8.32, 6.92], [5.36, 6.37, 7.98], [8.96, 9.32, 7.95], [5.37, 8.22, 9.96], [8.96, 11.07, 9.85], [7.74, 9.16, 10.81], [6.58, 6.22, 10.81], [6.58, 6.22, 13.1], [7.74, 9.16, 13.11], [5.37, 8.22, 13.95], [8.95, 11.07, 14.06], [8.96, 9.32, 15.96], [5.36, 6.37, 15.93], [6.56, 8.32, 16.99], [7.77, 11.28, 16.99], [6.56, 6.48, 18.89], [7.76, 9.44, 18.9], [8.97, 11.39, 19.94], [5.36, 8.43, 19.93], [-1.78, 7.5, 3.03], [-3.0, 10.46, 3.03], [-0.6, 7.39, 5.98], [-4.18, 10.36, 5.98], [-2.98, 10.27, 8.95], [-1.77, 7.29, 8.93], [-4.13, 10.11, 11.96], [-2.98, 10.27, 14.96], [-1.77, 7.29, 14.98], [-4.18, 10.36, 17.92], [-0.6, 7.39, 17.94], [-1.78, 7.5, 20.88], [-3.0, 10.46, 20.88], [3.0, 1.58, 3.02], [1.78, 4.53, 3.03], [4.19, 1.48, 5.98], [0.6, 4.44, 5.96], [1.78, 4.33, 8.91], [2.98, 1.38, 8.93], [4.14, 1.23, 11.96], [0.62, 4.16, 11.96], [1.78, 4.33, 15.0], [2.98, 1.38, 14.98], [0.6, 4.44, 17.95], [4.19, 1.48, 17.93], [3.0, 1.58, 20.88], [1.78, 4.53, 20.88], [3.0, 7.5, 3.03], [1.78, 10.46, 3.03], [4.18, 7.4, 5.98], [0.6, 10.37, 5.97], [1.78, 10.26, 8.88], [2.97, 7.3, 8.94], [4.11, 7.18, 11.96], [1.78, 10.26, 15.03], [2.97, 7.3, 14.96], [0.6, 10.37, 17.94], [4.17, 7.4, 17.93], [3.0, 7.5, 20.88], [1.78, 10.46, 20.88], [7.78, 7.5, 3.03], [6.56, 10.46, 3.02], [8.96, 7.4, 5.96], [5.37, 10.36, 5.98], [6.56, 10.25, 8.91], [7.77, 7.3, 8.92], [8.94, 7.2, 11.96], [5.4, 10.13, 11.96], [6.56, 10.25, 15.0], [7.77, 7.3, 14.99], [5.37, 10.36, 17.93], [8.96, 7.4, 17.95], [7.78, 7.5, 20.88], [6.56, 10.46, 20.89], [-0.73, 6.74, 11.95]], "top_of_the_easiest_route_A": [[-1.78, 11.53, 1.15], [-3.0, 8.57, 1.15], [-0.6, 9.53, 1.99], [-4.18, 6.57, 1.99], [-0.6, 9.53, 21.92], [-4.18, 6.57, 21.92], [-3.0, 8.57, 22.76], [-1.78, 11.53, 22.76], [3.0, 5.61, 1.15], [1.78, 2.65, 1.15], [4.18, 3.61, 1.99], [0.6, 0.65, 1.99], [4.18, 3.61, 21.92], [0.6, 0.65, 21.92], [1.78, 2.65, 22.76], [3.0, 5.61, 22.76], [3.0, 11.53, 1.15], [1.78, 8.57, 1.15], [4.18, 9.53, 1.99], [0.6, 6.57, 1.99], [4.18, 9.53, 21.92], [0.6, 6.57, 21.92], [1.78, 8.57, 22.76], [3.0, 11.53, 22.76], [7.78, 11.53, 1.15], [6.56, 8.57, 1.15], [8.95, 9.53, 1.99], [5.38, 6.57, 1.99], [8.95, 9.53, 21.92], [5.38, 6.57, 21.92], [6.56, 8.57, 22.76], [7.78, 11.53, 22.76], [-4.14, 10.6, 0.0], [-0.64, 7.63, 0.0], [0.64, 4.67, 0.0], [4.14, 1.71, 0.0], [0.64, 10.6, 0.0], [4.14, 7.63, 0.0], [5.42, 10.6, 0.0], [8.92, 7.63, 0.0], [-4.19, 8.43, 3.97], [-0.58, 11.39, 3.97], [-1.77, 9.44, 5.01], [-2.99, 6.49, 5.02], [-1.78, 11.28, 6.92], [-2.95, 8.35, 6.93], [-4.13, 6.43, 7.92], [-0.57, 9.35, 7.99], [-4.24, 8.26, 9.95], [-0.57, 11.2, 9.93], [-1.67, 9.23, 10.81], [-3.33, 6.16, 10.75], [-3.33, 6.16, 13.16], [-1.67, 9.23, 13.1], [-4.24, 8.26, 13.96], [-0.58, 11.2, 13.98], [-0.58, 9.34, 15.92], [-4.13, 6.43, 15.99], [-2.95, 8.36, 16.98], [-1.78, 11.28, 16.99], [-2.99, 6.49, 18.89], [-1.78, 9.44, 18.9], [-0.58, 11.39, 19.94], [-4.19, 8.43, 19.94], [0.59, 2.51, 3.97], [4.19, 5.46, 3.96], [2.99, 3.52, 5.0], [1.78, 0.56, 5.0], [2.99, 5.34, 6.91], [1.78, 2.4, 6.9], [0.6, 0.45, 7.96], [4.21, 3.42, 7.94], [0.58, 2.33, 9.95], [4.19, 5.23, 9.94], [3.1, 3.19, 10.8], [1.77, 0.36, 10.78], [1.77, 0.36, 13.13], [3.1, 3.19, 13.12], [0.58, 2.33, 13.96], [4.18, 5.23, 13.97], [4.2, 3.42, 15.97], [0.6, 0.45, 15.95], [1.78, 2.4, 17.02], [2.98, 5.34, 17.0], [1.78, 0.56, 18.91], [2.99, 3.52, 18.91], [4.19, 5.46, 19.94], [0.59, 2.51, 19.94], [0.59, 8.43, 3.97], [4.19, 11.39, 3.97], [2.99, 9.43, 5.01], [1.78, 6.48, 5.01], [2.99, 11.27, 6.88], [1.78, 8.31, 6.92], [0.58, 6.37, 7.99], [4.18, 9.25, 7.93], [0.55, 8.2, 9.93], [4.2, 11.1, 9.51], [2.82, 8.91, 10.8], [1.88, 6.12, 10.8], [1.88, 6.12, 13.11], [2.82, 8.92, 13.11], [0.55, 8.2, 13.98], [4.2, 11.1, 14.4], [4.18, 9.25, 15.98], [0.58, 6.37, 15.92], [1.78, 8.32, 16.99], [2.99, 11.27, 17.03], [1.78, 6.47, 18.9], [2.99, 9.43, 18.9], [4.19, 11.39, 19.94], [0.58, 8.43, 19.94], [5.37, 8.42, 3.97], [8.97, 11.39, 3.97], [7.77, 9.44, 5.01], [6.57, 6.47, 5.0], [7.76, 11.28, 6.91], [6.57, 8.3, 6.9], [5.38, 6.37, 7.97], [8.96, 9.32, 7.95], [5.35, 8.17, 9.91], [8.95, 11.09, 9.88], [7.79, 9.16, 10.79], [6.58, 6.21, 10.8], [6.58, 6.21, 13.11], [7.79, 9.16, 13.12], [5.35, 8.17, 14.0], [8.95, 11.09, 14.03], [8.96, 9.32, 15.96], [5.37, 6.37, 15.94], [6.57, 8.3, 17.0], [7.76, 11.28, 17.0], [6.57, 6.47, 18.91], [7.77, 9.44, 18.9], [8.97, 11.39, 19.94], [5.37, 8.43, 19.94], [-1.78, 7.5, 3.03], [-3.0, 10.46, 3.02], [-0.6, 7.4, 5.99], [-4.17, 10.36, 5.96], [-2.97, 10.26, 8.93], [-1.81, 7.28, 8.99], [-4.12, 10.12, 11.96], [-2.97, 10.26, 14.98], [-1.81, 7.28, 14.92], [-4.18, 10.37, 17.95], [-0.6, 7.4, 17.92], [-1.78, 7.5, 20.88], [-3.0, 10.46, 20.89], [3.0, 1.57, 3.02], [1.78, 4.54, 3.02], [4.18, 1.49, 5.96], [0.59, 4.44, 5.97], [1.8, 4.32, 8.92], [3.0, 1.39, 8.86], [4.24, -1.06, 11.95], [0.62, 4.16, 11.96], [1.8, 4.32, 14.99], [3.0, 1.39, 15.06], [0.59, 4.44, 17.94], [4.18, 1.49, 17.95], [3.0, 1.58, 20.89], [1.78, 4.54, 20.89], [3.0, 7.5, 3.02], [1.78, 10.46, 3.02], [4.18, 7.38, 5.96], [0.61, 10.36, 5.96], [1.82, 10.27, 8.95], [2.98, 7.25, 8.89], [4.15, 7.09, 11.96], [0.71, 10.18, 11.96], [1.81, 10.26, 14.96], [2.98, 7.25, 15.02], [0.61, 10.36, 17.94], [4.18, 7.38, 17.96], [3.0, 7.5, 20.88], [1.78, 10.46, 20.89], [7.78, 7.5, 3.02], [6.56, 10.46, 3.03], [8.96, 7.4, 5.97], [5.38, 10.35, 5.96], [6.55, 10.23, 8.89], [7.77, 7.29, 8.91], [8.95, 7.16, 11.96], [6.55, 10.23, 15.02], [7.77, 7.29, 15.0], [5.38, 10.35, 17.94], [8.96, 7.4, 17.94], [7.78, 7.5, 20.89], [6.55, 10.46, 20.88], [-0.97, 6.64, 11.95]]}, "run_times": ["search for forms and paths on the learned potential PET-MAD, 2 runs (191 atoms): 39 to 6,775 s each on 16 vCPUs (AMD EPYC, AMD EPYC 9755).", "r²SCAN relaxations of forms, paths and saddles in our DFT code, 18 runs (191 atoms): 23 to 311 s each on one H100.", "force constants on the learned potential PET-MAD, from which DFT's optimiser starts, 13 runs (191 atoms): 52 to 346 s each on 8 vCPUs (AMD EPYC, AMD EPYC 9755, Intel Xeon).", "search for forms and paths on the learned potential PET-MAD, 18 runs (95 to 191 atoms): 2 to 1,682 s each on 8 vCPUs (AMD EPYC, AMD EPYC 9755, Intel Xeon).", "r²SCAN single point, with a search for lower electronic states, in our DFT code, 14 runs (191 to 384 atoms): 32 to 75 s each on one H100.", "PBEsol stresses of the perfect crystal, for its lattice, in our DFT code (6 atoms): 76 s on 16 vCPUs (AMD EPYC).", "PBEsol single point, with a search for lower electronic states, in our DFT code, 4 runs (191 atoms): 22 to 38 s each on one H100.", "RPBE stresses of the perfect crystal, for its lattice, in our DFT code (6 atoms): 59 s on 16 vCPUs (AMD EPYC).", "RPBE single point, with a search for lower electronic states, in our DFT code, 4 runs (191 atoms): 21 to 26 s each on one H100.", "r²SCAN single point, with a search for lower electronic states, in our DFT code (192 atoms): 27 s on one H200.", "PBEsol single point, with a search for lower electronic states, in our DFT code (192 atoms): 19 s on one H200.", "RPBE single point, with a search for lower electronic states, in our DFT code (192 atoms): 24 s on one H200.", "r²SCAN relaxations of forms, paths and saddles in our DFT code, 9 runs (95 atoms): 126 to 1,140 s each on 8 vCPUs (AMD EPYC 9755).", "r²SCAN single point, with a search for lower electronic states, in our DFT code, 8 runs (95 to 96 atoms): 278 to 524 s each on 8 vCPUs (AMD EPYC, AMD EPYC 9755).", "PBEsol single point, with a search for lower electronic states, in our DFT code, 3 runs (95 to 96 atoms): 115 to 194 s each on 8 vCPUs (AMD EPYC, AMD EPYC 9755).", "RPBE single point, with a search for lower electronic states, in our DFT code, 3 runs (95 to 96 atoms): 99 to 191 s each on 8 vCPUs (AMD EPYC, AMD EPYC 9755).", "r²SCAN relaxation in our DFT code (95 atoms): 75 s on 8 vCPUs (AMD EPYC 9755).", "r²SCAN relaxation in our DFT code (383 atoms): 18 s on one H100."]}